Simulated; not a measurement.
{"material": "amorphous SiO₂/largely crystalline HfO₂ with an oxide layer of 50% Ge and 50% Nb", "family": "dipole layers between amorphous silica and largely crystalline hafnia", "design": {"dopant": "Nb", "codopant": "Ge", "share": 50}, "added_cations_1e14_per_cm2": {"Ge": 3.63, "Nb": 3.63}, "method": "Learned potentials made this structure. NEP89 quenched the two films, and PET-MAD relaxed them, and then, with every mass set to 25 u, melted the middle of the stack at 5000 K, held it at 3200 K for 4.5 ps, cooled it to 1400 K in 9 ps and then to 100 K, and relaxed it. r²SCAN at 500 eV (PAW, Γ point, dipole correction) then relaxed it for up to 12 steps, towards 0.12 eV/Å. Atoms tagged 0 stayed where the potentials put them, and those tagged 2 moved as one body. The undoped stacks' and crystalline oxides' values were calculated beforehand in the DFT code, with the same PAW files. A threshold shift is the vacuum step of a blank, which is the same stack with a layer of HfO₂, less this stack's.", "check_against_measurements": "This method missed its check: for six elements, differences between mean shifts were 0.32 V off, where 0.25 was allowed and predicting no change gives 0.44. That supports a large change's direction, and not its size. The other quantities are unchecked. No measured shift was compared for Ge. No measured shift was compared for Nb.", "limits": "There is no silicon channel, gate metal or fixed charge, and the layer was put at the interface by hand. The potentials have no explicit long-range electrostatics. PET-MAD's energies favour large dipoles more than r²SCAN's do, so it probably exaggerates differences between layers. The slab's free faces can set its gap. The melt's height is fixed by an assumed volume for each oxide, which the added thickness mostly repeats.", "note": "This is one small glass. Its step scatters from glass to glass by 0.6 to 1.2 V, depending on the layer, so only the mean of many is a prediction. A state's shares are as the DFT code divides it among the atoms, and another division would give other shares.", "zero_of_the_shifts": "The blank only adds HfO₂ to HfO₂, which should shift nothing, yet its vacuum step lies 0.26 ± 0.05 V from that of the stack with no layer, for an unknown cause. So the zero of these shifts is unsure by about that much, and those from the blank were mostly more negative than the measured ones. This layer's mean shift is negative from the blank and positive from the stack with no layer, so the calculation doesn't show which way it moves a threshold.", "threshold_shift_of_all_cells_V": {"mean": -0.135, "standard_error": 0.064, "cells": 125, "mean_from_the_stack_with_no_layer": 0.124}, "r2SCAN": {"vacuum_step_hafnia_less_silica_eV": -2.18, "slab_gap_eV": 3.213, "highest_filled_state_shares": {"O": 0.97, "Si": 0.03, "Hf": 0.0, "Nb": 0.0, "Ge": 0.0}, "lowest_empty_state_shares": {"O": 0.33, "Si": 0.0, "Hf": 0.04, "Nb": 0.63, "Ge": 0.0}, "threshold_shift_V": 0.588, "largest_force_left_eV_per_angstrom": 0.067, "dopants": {"Ge": {"effective_coordination_number": 3.92, "oxygen_bond_angstrom": 1.753, "share_of_its_oxygens_on_Si": 0.31, "share_of_its_oxygens_on_Hf": 0.23}, "Nb": {"effective_coordination_number": 4.3, "oxygen_bond_angstrom": 1.906, "share_of_its_oxygens_on_Si": 0.13, "share_of_its_oxygens_on_Hf": 0.4}}, "Si_O_Si_bridges": 45, "oxygens_on_one_Si": 6, "O_O_bonds": 0}, "structure_from_the_learned_potentials": {"cell_angstrom": [10.5, 10.5, 29.0], "elements": "O O O Si O Si O Si O O O Si Si O Si O Si O O Si O O O Si Si O O O Si Si O Si O Si O Si O Si O Si O O Si O Si O O O O Si O O O O O O O O O O Si O Si O Si O O O O O Si O O O O O Hf O Hf Hf Hf Hf O O O O Hf O O Hf O O Hf O O Hf O O Hf O O O Hf O O O O Hf O Hf Hf O O O Hf O Hf O Hf O Hf O O Hf O O O O O O O O O O Hf Hf O Hf O Hf O O Hf O O O O O Nb O Nb Ge O Ge O O O O Ge Nb O O O O O O O Ge Nb O", "tags": "00010110010111000001011011011100011010101001101101001010110000110101000111112111221121212222221222112111212122122211121211122221211211212212211211111111111111111111111111", "positions_angstrom": [[5.747, 2.725, 7.386], [1.735, 3.892, 5.417], [0.318, 4.396, 7.564], [6.223, 3.106, 8.873], [6.294, 5.914, 7.246], [4.595, 3.845, 11.234], [1.378, 3.763, 9.796], [0.259, 4.372, 5.937], [9.318, 0.576, 5.156], [8.161, 5.431, 11.887], [5.131, 6.697, 5.15], [8.59, 1.418, 13.355], [0.691, 4.974, 8.992], [1.2, 1.972, 11.613], [8.843, 1.992, 5.816], [10.344, 5.91, 5.533], [7.461, 5.685, 8.348], [9.013, 8.357, 5.796], [1.593, 8.544, 7.52], [6.665, 8.974, 10.862], [6.5, 4.325, 5.195], [5.658, 8.893, 9.569], [0.684, 9.766, 11.226], [5.953, 2.95, 5.797], [1.638, 7.797, 8.929], [5.524, 5.114, 11.734], [3.918, 0.04, 8.383], [9.87, 5.428, 9.849], [9.734, 5.618, 11.468], [4.248, 8.946, 8.76], [9.634, 3.344, 5.326], [9.035, 6.769, 5.998], [1.346, 0.962, 8.188], [1.485, 3.564, 11.402], [6.245, 10.388, 11.57], [6.416, 5.857, 5.617], [0.13, 8.032, 9.411], [2.049, 9.017, 6.037], [6.677, 1.848, 9.801], [10.226, 0.905, 8.219], [8.276, 9.034, 10.548], [4.352, 7.884, 7.489], [3.193, 3.701, 6.146], [1.769, 6.182, 8.855], [6.766, 6.098, 11.334], [0.735, 9.336, 5.18], [2.984, 8.385, 9.655], [7.004, 6.357, 9.737], [9.304, 1.963, 7.385], [6.364, 1.499, 11.369], [8.743, 6.346, 7.57], [9.842, 10.011, 7.492], [7.95, 6.366, 15.417], [4.4, 3.028, 5.232], [0.522, 10.425, 18.229], [3.531, 5.275, 6.626], [4.938, 3.801, 9.628], [0.333, 4.56, 12.048], [7.236, 1.981, 5.481], [2.794, 10.474, 6.145], [9.833, 9.723, 5.892], [7.792, 6.409, 5.042], [0.146, 0.805, 11.226], [9.552, 0.62, 12.377], [3.943, 6.858, 6.253], [9.893, 1.075, 9.798], [7.516, 4.09, 8.665], [7.488, 2.07, 12.374], [2.828, 7.73, 5.439], [3.059, 2.506, 7.268], [2.815, 0.906, 7.497], [6.458, 7.642, 11.822], [2.455, 8.333, 16.539], [3.929, 10.475, 18.275], [6.051, 9.46, 16.428], [9.201, 5.496, 20.159], [0.445, 5.644, 23.527], [4.014, 2.934, 18.41], [9.216, 4.033, 18.635], [0.476, 1.354, 19.801], [2.196, 8.308, 22.423], [7.444, 5.645, 23.527], [0.378, 2.646, 18.21], [0.418, 7.955, 18.367], [7.446, 6.897, 21.944], [5.738, 2.777, 20.327], [9.194, 8.308, 22.425], [9.226, 2.758, 20.29], [7.443, 4.173, 22.14], [5.692, 3.057, 22.429], [0.444, 9.423, 22.14], [9.193, 4.497, 23.955], [7.446, 0.392, 23.533], [7.442, 1.646, 21.952], [7.439, 10.409, 18.317], [0.445, 0.391, 23.534], [5.699, 9.745, 23.955], [2.194, 4.494, 23.957], [2.116, 3.993, 18.534], [2.143, 2.772, 20.227], [7.447, 9.426, 22.136], [5.736, 8.053, 20.293], [7.45, 6.576, 19.879], [0.424, 5.181, 18.346], [5.689, 1.689, 23.906], [1.972, 3.515, 16.531], [2.193, 6.937, 23.895], [0.451, 6.584, 19.826], [5.694, 6.94, 23.897], [3.943, 5.644, 23.525], [5.825, 3.936, 18.61], [3.941, 4.171, 22.137], [9.192, 9.743, 23.958], [9.196, 1.687, 23.906], [2.193, 9.263, 18.494], [9.033, 8.045, 20.136], [5.604, 9.391, 18.662], [2.192, 1.684, 23.908], [9.368, 9.323, 18.494], [5.692, 4.499, 23.951], [3.916, 1.422, 19.814], [5.585, 5.483, 19.909], [4.122, 7.922, 18.313], [2.192, 3.054, 22.432], [0.444, 6.896, 21.942], [3.945, 6.897, 21.942], [2.197, 9.742, 23.953], [7.436, 2.703, 18.413], [9.197, 6.938, 23.899], [7.537, 5.219, 18.333], [7.849, 0.299, 14.313], [0.444, 1.644, 21.95], [2.236, 5.477, 20.067], [6.037, 4.324, 16.511], [9.192, 3.056, 22.431], [3.896, 6.627, 19.86], [3.941, 1.645, 21.95], [5.697, 8.308, 22.423], [7.112, 7.742, 18.161], [3.947, 0.392, 23.533], [3.949, 9.424, 22.139], [2.206, 0.254, 20.033], [7.491, 1.353, 19.886], [0.444, 4.171, 22.14], [1.249, 3.366, 14.17], [9.413, 2.431, 14.27], [9.021, 1.311, 16.62], [2.25, 8.049, 20.203], [7.092, 7.821, 16.314], [4.114, 3.28, 14.467], [0.234, 2.414, 15.725], [9.938, 8.554, 10.892], [3.041, 4.01, 11.72], [2.602, 4.036, 14.965], [9.251, 0.228, 20.01], [2.872, 5.764, 15.109], [5.316, 7.108, 15.844], [6.058, 1.645, 15.913], [7.749, 4.665, 15.723], [3.56, 6.893, 16.477], [5.051, 2.375, 11.787], [5.678, 0.3, 20.096], [10.08, 7.151, 11.938], [8.6, 9.043, 16.413], [9.153, 4.025, 16.485], [3.54, 5.528, 17.886], [1.024, 0.914, 15.627], [5.662, 3.159, 15.175], [7.53, 0.427, 16.162], [7.04, 3.854, 14.314]]}, "structure_after_r2SCAN": {"cell_angstrom": [10.5, 10.5, 29.0], "elements": "O O O Si O Si O Si O O O Si Si O Si O Si O O Si O O O Si Si O O O Si Si O Si O Si O Si O Si O Si O O Si O Si O O O O Si O O O O O O O O O O Si O Si O Si O O O O O Si O O O O O Hf O Hf Hf Hf Hf O O O O Hf O O Hf O O Hf O O Hf O O Hf O O O Hf O O O O Hf O Hf Hf O O O Hf O Hf O Hf O Hf O O Hf O O O O O O O O O O Hf Hf O Hf O Hf O O Hf O O O O O Nb O Nb Ge O Ge O O O O Ge Nb O O O O O O O Ge Nb O", "tags": "00010110010111000001011011011100011010101001101101001010110000110101000111112111221121212222221222112111212122122211121211122221211211212212211211111111111111111111111111", "positions_angstrom": [[5.747, 2.725, 7.386], [1.735, 3.892, 5.417], [0.318, 4.396, 7.564], [6.208, 3.128, 8.876], [6.294, 5.914, 7.246], [4.543, 3.904, 11.183], [1.336, 3.794, 9.749], [0.259, 4.372, 5.937], [9.318, 0.576, 5.156], [8.13, 5.468, 11.88], [5.131, 6.697, 5.15], [8.411, 1.81, 13.504], [0.648, 5.025, 8.979], [1.203, 2.045, 11.627], [8.843, 1.992, 5.816], [10.344, 5.91, 5.533], [7.461, 5.685, 8.348], [9.013, 8.357, 5.796], [1.593, 8.544, 7.52], [6.639, 9.037, 10.892], [6.5, 4.325, 5.195], [5.669, 8.952, 9.575], [0.454, 9.898, 11.596], [5.953, 2.95, 5.797], [1.643, 7.866, 8.962], [5.498, 5.139, 11.71], [3.918, 0.04, 8.383], [9.837, 5.498, 9.842], [9.702, 5.653, 11.465], [4.265, 8.957, 8.754], [9.634, 3.344, 5.326], [9.035, 6.769, 5.998], [1.346, 0.962, 8.188], [1.468, 3.625, 11.344], [6.234, 10.457, 11.619], [6.416, 5.857, 5.617], [0.209, 8.263, 9.537], [2.049, 9.017, 6.037], [6.649, 1.909, 9.865], [10.226, 0.905, 8.219], [8.254, 9.092, 10.619], [4.352, 7.884, 7.489], [3.193, 3.701, 6.146], [1.698, 6.252, 8.876], [6.736, 6.134, 11.32], [0.735, 9.336, 5.18], [3.013, 8.406, 9.667], [6.994, 6.375, 9.726], [9.304, 1.963, 7.385], [6.26, 1.579, 11.424], [8.743, 6.346, 7.57], [9.842, 10.011, 7.492], [7.546, 6.934, 15.73], [4.4, 3.028, 5.232], [0.083, 11.06, 18.607], [3.531, 5.275, 6.626], [4.92, 3.856, 9.586], [0.307, 4.583, 12.012], [7.236, 1.981, 5.481], [2.794, 10.474, 6.145], [9.833, 9.723, 5.892], [7.792, 6.409, 5.042], [0.03, 0.95, 11.339], [9.424, 1.122, 12.483], [3.943, 6.858, 6.253], [9.91, 1.06, 9.821], [7.516, 4.09, 8.665], [7.227, 2.292, 12.513], [2.828, 7.73, 5.439], [3.059, 2.506, 7.268], [2.815, 0.906, 7.497], [6.413, 7.676, 11.806], [2.065, 8.956, 16.917], [3.528, 11.11, 18.628], [5.742, 10.005, 16.72], [8.775, 6.125, 20.497], [0.035, 6.284, 23.889], [3.61, 3.573, 18.776], [8.803, 4.67, 18.97], [0.054, 1.991, 20.164], [1.786, 8.949, 22.784], [7.034, 6.285, 23.889], [-0.045, 3.291, 18.587], [-0.002, 8.593, 18.745], [7.036, 7.537, 22.305], [5.338, 3.423, 20.676], [8.784, 8.948, 22.787], [8.813, 3.402, 20.645], [7.033, 4.813, 22.501], [5.282, 3.697, 22.791], [0.034, 10.064, 22.501], [8.783, 5.137, 24.316], [7.036, 1.033, 23.895], [7.032, 2.286, 22.313], [7.04, 11.079, 18.629], [0.035, 1.032, 23.895], [5.289, 10.386, 24.316], [1.784, 5.135, 24.318], [1.692, 4.627, 18.898], [1.73, 3.408, 20.592], [7.037, 10.066, 22.498], [5.326, 8.705, 20.656], [7.03, 7.204, 20.248], [0.012, 5.824, 18.704], [5.279, 2.329, 24.267], [1.579, 4.137, 16.906], [1.783, 7.577, 24.256], [0.034, 7.217, 20.19], [5.284, 7.58, 24.259], [3.533, 6.285, 23.887], [5.42, 4.57, 18.956], [3.531, 4.812, 22.499], [8.782, 10.384, 24.319], [8.786, 2.327, 24.267], [1.762, 9.911, 18.843], [8.646, 8.675, 20.542], [5.222, 10.035, 18.997], [1.782, 2.325, 24.27], [8.926, 9.945, 18.891], [5.282, 5.139, 24.313], [3.511, 2.055, 20.167], [5.174, 6.125, 20.254], [3.753, 8.554, 18.669], [1.782, 3.694, 22.794], [0.034, 7.536, 22.304], [3.535, 7.537, 22.304], [1.787, 10.383, 24.314], [7.036, 3.353, 18.768], [8.787, 7.578, 24.261], [7.112, 5.88, 18.647], [7.702, 0.72, 14.54], [0.034, 2.285, 22.312], [1.824, 6.118, 20.436], [5.667, 4.811, 16.821], [8.782, 3.697, 22.793], [3.484, 7.276, 20.222], [3.531, 2.286, 22.312], [5.287, 8.949, 22.785], [6.801, 8.433, 18.595], [3.537, 1.032, 23.894], [3.539, 10.065, 22.5], [1.798, 0.9, 20.38], [7.08, 1.995, 20.23], [0.034, 4.812, 22.502], [0.824, 4.076, 14.551], [9.112, 2.894, 14.449], [8.623, 1.939, 16.882], [1.85, 8.696, 20.555], [6.758, 8.362, 16.726], [3.699, 3.832, 14.826], [-0.179, 3.037, 16.009], [9.907, 8.63, 11.005], [2.997, 4.126, 11.656], [2.222, 4.653, 15.35], [8.824, 0.863, 20.389], [2.533, 6.375, 15.49], [4.984, 7.65, 16.336], [5.734, 2.12, 16.062], [7.34, 5.225, 16.007], [3.179, 7.523, 16.858], [4.879, 2.397, 11.726], [5.278, 0.938, 20.441], [10.055, 7.173, 11.962], [8.261, 9.61, 16.786], [8.749, 4.622, 16.799], [3.112, 6.176, 18.256], [0.682, 1.578, 16.002], [5.287, 3.673, 15.452], [7.242, 0.936, 16.35], [6.653, 4.406, 14.585]]}, "run_times": ["melt and quench of 2 cells with the learned potential PET-MAD, 64 runs (170 atoms): 2,487 to 5,472 s each on 4 vCPUs (AMD EPYC, Intel Xeon).", "r²SCAN relaxation, 128 runs (170 atoms): 121 to 1,749 s each on 16 vCPUs (AMD EPYC, Intel Xeon).", "HSE06 single point, 4 runs (170 atoms): 461 to 986 s each on 16 vCPUs (AMD EPYC, Intel Xeon)."]}